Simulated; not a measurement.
{"formula": "VO(PO4)", "space_group": "C2/m", "property": "large polarons", "method": {"name": "r²SCAN+rVV10, by Fröhlich's model and Feynman's solution of it, from the band masses, the Born charges and the vibrations at Γ, with the response to a field in r²SCAN", "program": "dft", "known_error": "In our tests on six simple semiconductors and halides, the electrons' coupling lay within 20% of the value that follows from measurements in five (listed by Devreese, arXiv:cond-mat/0004497) and was half of it in CuCl (whose measured phonon we took from memory), and holes, edges of d or f bands and compounds of Pb, Bi or Po weren't tested."}, "notes": ["Masses are in electron masses, at the polar phonons' energy from each band edge, and α is the Fröhlich coupling. The model leaves out short-range forces, which can trap a carrier whatever its α.", "Here k is in the reciprocal vectors of the cell that is given.", "The remaining notes are on the crystal's structure and ground state.", "In our tests on thirteen oxides of pentavalent V, the gap in r²SCAN was from 13% narrower than the measured one to 30% wider, and more often wider."], "caution": "The crystal's structure or ground state is in some doubt; see the notes after the results.", "values": {"electron_frohlich_coupling": 5.57, "electron_polaron_binding_meV": null, "electron_polaron_mass_m_e": null, "hole_frohlich_coupling": 3.15, "hole_polaron_binding_meV": 292, "hole_polaron_mass_m_e": 5.6, "mean_longitudinal_polar_phonon_meV": 91}, "structure": {"cell": {"a": 8.678, "b": 6.184, "c": 6.199, "beta": 105.39}, "sites": [["V", "4i", 0.1841, 0, 0.2204], ["P", "4i", 0.2463, 0, 0.752], ["O", "4i", 0.1221, 0, 0.8909], ["O", "4i", 0.1525, 0, 0.5043], ["O", "4i", 0.3693, 0, 0.2746], ["O", "8j", 0.1457, 0.3004, 0.1953]], "relaxed_in": "r²SCAN+rVV10", "starting_structure": "a calculated one from the Materials Project"}, "ground_state": {"method": "r²SCAN+rVV10", "program": "dft", "energy_above_hull_meV_per_atom": 23, "magnetic_order": "none"}, "notes_on_the_results": {"notes": ["ε∞ is 3.98 and ε₀ is 11.7, and 1/ε∞ − 1/ε₀, as a mean over directions, is 0.157. The longitudinal polar modes that screen most lie between 56 and 147 meV.", "Electrons, at the zone-boundary point k = (0.5, 0.5, −0.5): the conductivity mass is 7.6, and α uses ⟨√m⟩² = 8.0. Summed over the polar modes, α is 5.57, and with a mean phonon of 89 meV the length √(ħ/2mω) is 2.3 Å. The polaron is bound by 546 meV, and its mass is 65. With the band's anisotropy, the coupling adds to the polaron's mass, to first order, as α = 7.00 would in a round band. By direction and band, the masses run from about 3.6 to 68 or more, so one mass stands for them only roughly. The polaron's binding and mass count as no value, since so strongly coupled a carrier may well trap itself and hop, which a large polaron's model doesn't describe. Many carriers would lie further from the edge than the band was followed, so the conductivity mass and the polaron's mass are rough.", "Holes, at Γ: the conductivity mass is 2.5, and α uses ⟨√m⟩² = 2.6. Summed over the polar modes, α is 3.15, and with a mean phonon of 89 meV the length √(ħ/2mω) is 4.1 Å. The polaron is bound by 292 meV, and its mass is 5.6. With the band's anisotropy, the coupling adds to the polaron's mass, to first order, as α = 3.66 would in a round band. By direction and band, the masses run from about 1.6 to 8.5 or more, so one mass stands for them only roughly. So heavy a carrier, with so short a length, may really be a small polaron, which this model doesn't describe.", "Each band within 0.12 eV of an edge is calculated out to 0.4 Å⁻¹ from it, and interpolated smoothly between the calculated directions. The conductivity mass is from the carriers' mean squared speed in those bands, by Boltzmann's weights. Their kT is set to two fifths of the phonons' energy, so that a parabolic band's current would be carried at that energy.", "For the coupling and the range of masses, a band is taken as a parabola in each direction, which understates α and the polaron's mass where it flattens further out. Where it doesn't reach the phonons' energy, the parabola is fitted where it comes nearest to that, and is rough. In the coupling, a split-off band counts by its Boltzmann factor at 300 K, or is left out if it's over 0.04 eV away and flat in some direction. A polaron's mass is the conductivity mass times the factor that Feynman's whole solution gives for the ellipsoid that best fits its band.", "The remaining notes are on the crystal's structure and ground state.", "The crystal lies 23 meV per atom above another structure of this formula, one from the Materials Project in space group P4/n."]}, "run_times": {"this_property": ["r²SCAN+rVV10 finite-difference Γ-point phonons with their ground state (14 atoms, 100 k-points): 3.0 min on 16 vCPUs (Intel Xeon).", "r²SCAN DFPT permittivity and Born charges with their ground state (14 atoms, 100 k-points, further k-points of its own for the field's response): 41 s on 16 vCPUs (Intel Xeon).", "r²SCAN+rVV10 single point with band energies, 2 runs (14 atoms, 60 k-points): 8 s (bands at 189 k-points) and 13 s (bands at 105 k-points) on 16 vCPUs (Intel Xeon).", "Together these used 65 vCPU-minutes."]}}